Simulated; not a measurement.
{"formula": "TiTa5C4", "space_group": "C2/m", "property": "orbital make-up of the electronic states", "method": {"name": "r²SCAN, with Löwdin's projections of the states", "program": "our DFT code", "known_error": "In our tests on 61 crystals, our DFT code and VASP agreed within 0.05 eV on a centre and 1 point on a share nine times in ten, but another choice of orbitals often changes a share by 10 to 60% of itself, and typically moves a centre by 0.1 eV, or by 0.3 for an early metal's d and 0.7 for a metal's p."}, "notes": ["Our DFT code projects the states on free atoms' orbitals, made orthogonal by Löwdin's method, and our own script averages over energy, so counts and shares are approximate.", "A shell's centre is the mean energy of the middle 80% of its filled states, over all its element's atoms, and its marks are the means around their 10% and 90% points. Its count includes its share of the bonds, so a formally empty shell has one too.", "Energies are from the Fermi level, and states are counted down to −17 eV. A shell may have gaps between its marks, so its centre is a mean and needn't be a level. Weight in a distant band can pull a mark far out, and the centre too.", "Densities of states are of both spins, and are converged to about 5%, except beside narrow peaks and in dips. Those at the Fermi level are averaged over about 0.1 eV, so beside a steep edge they take in its tail.", "The rest of the states lies in shells that aren't named, such as most elements' outer s, or in no orbital, as between the atoms. Most metals' empty p shells aren't projected on, so their neighbours' counts and shares take in part of that weight.", "These states are calculated without spin–orbit coupling, which would split Ta 5d."], "structure": {"cell": {"a": 13.586, "b": 3.095, "c": 6.184, "beta": 103.61}, "sites": [["Ti", "2a", 0, 0, 0], ["Ta", "2c", 0, 0, 0.5], ["Ta", "4i", 0.3342, 0, 0.6731], ["Ta", "4i", 0.3355, 0, 0.1589], ["C", "4i", 0.1653, 0, 0.0838], ["C", "4i", 0.4973, 0, 0.7506]], "relaxed_in": "r²SCAN", "starting_structure": "a calculated one from the Alexandria database"}, "values": {"filled_shells": {"Ti 3d": {"electrons_per_atom": 2.8, "centre_eV": -3.68, "lower_mark_eV": null, "upper_mark_eV": -1.0}, "Ta 5d": {"electrons_per_atom": 3.8, "centre_eV": -3.24, "lower_mark_eV": null, "upper_mark_eV": -0.6}, "C 2p": {"electrons_per_atom": 3.3, "centre_eV": -4.53, "lower_mark_eV": -6.5, "upper_mark_eV": -2.4}}, "states_at_the_fermi_level_per_eV_per_atom": 0.3, "mean_states_per_eV_per_atom_in_ranges_from_the_fermi_level": {"−1.5 to 0 eV": 0.44, "−0.3 to 0 eV": 0.35, "0 to 0.3 eV": 0.28, "0 to 1.5 eV": 0.36}, "shares_at_the_fermi_level_percent": {"Ta 5d": 73, "Ti 3d": 13, "C 2p": 9, "the rest": 4}, "states_at_the_fermi_level_per_eV_per_atom_of_its_element": {"Ti 3d": 0.39, "Ta 5d": 0.43, "C 2p": 0.068}}, "ground_state": {"method": "r²SCAN", "program": "our DFT code", "energy_above_hull_meV_per_atom": 77, "magnetic_order": "none"}, "notes_on_the_results": {"notes": ["Part of Ti 3d lies far down, among the s bands, which pull its lower mark down to −8.8 eV, so that isn't given as a value.", "Part of Ta 5d lies far down, among the s bands, which pull its lower mark down to −8.4 eV, so that isn't given as a value.", "Within 1.5 eV of the Fermi level the density of states, per eV and atom and averaged over about 0.1 eV, is highest (0.58) at −0.55 eV. It stays above half of that from −1.63 to +0.08 eV, which reaches beyond those 1.5 eV. Within 1.5 eV of the Fermi level it is lowest (0.26) at +0.25 eV."]}, "run_times": {"this_property": ["Our DFT code, r²SCAN single point with density of states (10 atoms, 864 k-points, 5,324-point k-mesh for the density of states): 80 s on 16 vCPUs (AMD EPYC)."]}}